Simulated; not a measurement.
{"formula": "SrPd4Ag2", "space_group": "I4/mmm", "property": "orbital make-up of the electronic states", "method": {"name": "r²SCAN, with Löwdin's projections of the states", "program": "our DFT code", "known_error": "In our tests on 61 crystals, our DFT code and VASP agreed within 0.05 eV on a centre and 1 point on a share nine times in ten, but another choice of orbitals often changes a share by 10 to 60% of itself, and typically moves a centre by 0.1 eV, or by 0.3 for an early metal's d and 0.7 for a metal's p."}, "notes": ["Our DFT code projects the states on free atoms' orbitals, made orthogonal by Löwdin's method, and our own script averages over energy, so counts and shares are approximate.", "A shell's centre is the mean energy of the middle 80% of its filled states, over all its element's atoms, and its marks are the means around their 10% and 90% points. Its count includes its share of the bonds, so a formally empty shell has one too.", "Energies are from the Fermi level, and states are counted down to −12 eV. A shell may have gaps between its marks, so its centre is a mean and needn't be a level. Weight in a distant band can pull a mark far out, and the centre too.", "Densities of states are of both spins, and are converged to about 5%, except beside narrow peaks and in dips. Those at the Fermi level are averaged over about 0.1 eV, so beside a steep edge they take in its tail.", "The rest of the states lies in shells that aren't named, such as most elements' outer s, or in no orbital, as between the atoms. Most metals' empty p shells aren't projected on, so their neighbours' counts and shares take in part of that weight.", "The empty d shell of Sr is projected on for the shares, and not for the counts.", "The d shell of Sr is wide enough to take in part of the neighbours' states, so its weight at the Fermi level can be too high."], "structure": {"cell": {"a": 6.916, "c": 5.367}, "sites": [["Sr", "2a", 0, 0, 0], ["Pd", "8h", 0.3031, 0.3031, 0], ["Ag", "4d", 0, 0.5, 0.25]], "relaxed_in": "r²SCAN", "starting_structure": "a calculated one from the Alexandria database"}, "values": {"filled_shells": {"Pd 4d": {"electrons_per_atom": 9.6, "centre_eV": -2.05, "lower_mark_eV": -3.8, "upper_mark_eV": -0.7}, "Ag 4d": {"electrons_per_atom": 9.8, "centre_eV": -4.4, "lower_mark_eV": -5.4, "upper_mark_eV": -2.3}}, "states_at_the_fermi_level_per_eV_per_atom": 0.3, "mean_states_per_eV_per_atom_in_ranges_from_the_fermi_level": {"−1.5 to 0 eV": 1.39, "−0.3 to 0 eV": 0.33, "0 to 0.3 eV": 0.28, "0 to 1.5 eV": 0.29}, "shares_at_the_fermi_level_percent": {"Pd 4d": 47, "Sr 4d": 11, "Ag 4d": 4, "the rest": 38}, "states_at_the_fermi_level_per_eV_per_atom_of_its_element": {"Sr 4d": 0.22, "Pd 4d": 0.25, "Ag 4d": 0.045}}, "ground_state": {"method": "r²SCAN", "program": "our DFT code", "energy_above_hull_meV_per_atom": 66, "magnetic_order": "none"}, "notes_on_the_results": {"notes": ["Within 1.5 eV of the Fermi level the density of states, per eV and atom and averaged over about 0.1 eV, is highest (2.25) at −1.25 eV. Within 1.5 eV of the Fermi level it is lowest (0.24) at +1.10 eV."]}, "run_times": {"this_property": ["Our DFT code, r²SCAN single point with density of states, 2 runs (7 atoms, 9×9×9 k-mesh, 16×16×16 k-mesh for the density of states): 18 to 19 s each on 16 vCPUs (AMD EPYC).", "Of these, the runs added for the analysis of the shells (methods run: r²SCAN) used 4.8 vCPU-minutes.", "Of these, the runs added for the analysis of the Fermi level (methods run: r²SCAN) used 5.1 vCPU-minutes.", "A calculation may also rest on runs that weren't added for it."]}}